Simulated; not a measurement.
{"formula": "La6Mg2FeCo", "space_group": "R3m", "property": "plasma frequency and Fermi velocity", "method": {"name": "r²SCAN", "program": "The DFT code and BoltzTraP2 26.3.1", "known_error": "In our tests on 28 metals, its plasma frequencies missed the measured ones by 13% in the median and were mostly too high, most of all in the magnets Fe and FeSn, at 1.7 and 2.6 times the measured."}, "notes": ["The sums over the Fermi surface are at 300 K, without spin–orbit coupling. The plasma frequency is Drude's, unscreened. All electrons are taken to have one mean free path λ, which isn't calculated. Correlations that make electrons heavier are left out.", "The remaining notes are on the crystal's structure and ground state.", "r²SCAN puts the magnetic metals Cr, Fe and Co too low in energy beside many of their compounds, so one that has been made can seem unstable, most of all where that element is among its competing phases."], "caution": "Some of these results are doubtful; see the notes after them.", "values": {"plasma_frequency_eV": 3.12, "rms_fermi_velocity_1e5_m_per_s": 3.22, "resistivity_times_mean_free_path_1e-16_ohm_m2": 18.0, "lowest_plasma_frequency_eV": 3.07, "highest_plasma_frequency_eV": 3.15, "resistivity_times_mean_free_path_along_best_axis_1e-16_ohm_m2": 17.7, "resistivity_times_mean_free_path_along_worst_axis_1e-16_ohm_m2": 18.6}, "structure": {"cell": {"a": 7.586, "c": 18.609}, "sites": [["La", "9b", 0.1633, 0.8367, 0], ["La", "9b", 0.1675, 0.8325, 0.499], ["Mg", "3a", 0, 0, 0.1669], ["Mg", "3a", 0, 0, 0.6672], ["Fe", "3a", 0, 0, 0.9349], ["Co", "3a", 0, 0, 0.4133]], "relaxed_in": "r²SCAN", "starting_structure": "a calculated one from the Alexandria database"}, "ground_state": {"method": "r²SCAN", "program": "dft", "energy_above_hull_meV_per_atom": 132, "magnetic_order": "none"}, "notes_on_the_results": {"notes": ["The plasma frequency is 3.15 eV in the ab plane and 3.07 along c, with a root mean square of 3.12. On their own k-mesh, these sums have 1.11 states per eV and atom at the Fermi level.", "The resistivity times λ is 17.7 × 10⁻¹⁶ Ω m² in the ab plane and 18.6 along c, with a harmonic mean of 18.0.", "These figures aren't quite converged: between the two densest k-meshes that were used, the lowest, the middle and the highest plasma frequency differ by 0.08, 0.11 and 0.11 eV, and their root mean square by 3%.", "A check of the slopes at some points suggests that the interpolation makes the plasma frequency about 4% too low.", "The remaining notes are on the crystal's structure and ground state.", "The crystal's relaxation began in space group Cm with 10 atoms in the primitive cell, and ended within 0.03 Å of the higher symmetry of space group R3m."]}, "run_times": {"this_property": ["r²SCAN single point with band energies, 19 runs (10 atoms, 144 k-points): from 15 s (bands at 68 k-points) to 2.0 min (bands at 1,448 k-points) on 16 vCPUs (AMD EPYC), summing to 25 min.", "BoltzTraP2, band interpolation and Boltzmann transport, 4 runs (10 atoms): from 3 s (7 bands, 68 irreducible k-points) to 9 s (9 bands, 1,305 irreducible k-points) on 4 vCPUs (AMD EPYC), summing to 18 s.", "BoltzTraP2, band interpolation and Boltzmann transport, 2 runs (10 atoms, 9 bands): 30 s (3,614 irreducible k-points) and 11 min (10,134 irreducible k-points) on 32 vCPUs.", "Together these used 13 vCPU-hours."]}}